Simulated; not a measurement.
{"formula": "Li3PS4", "space_group": "Pmn2_1", "property": "surface energy and band edges", "of": {"face": "(1 0 0)", "termination": "Li, with S at 0.30 Å beneath it as cut"}, "method": {"name": "r²SCAN on a slab, with HSE06 for the band edges that are marked so", "program": "dft", "known_error": "In our tests on ten faces, ionisation energies were on average 0.4 eV off in HSE06 and 0.8 in r²SCAN, and up to 1.1 and 1.7 too low (MgO), and seven faces' affinities 0.3 and 0.4 eV off on average, and up to 0.9 and 1.2; the surface energy is untested."}, "notes": ["The band edges are the crystal's own, and leave out the face's states in the gap.", "The cut isn't flat, but goes round some atoms.", "The cut breaks 14.7 Li–S (2.41 to 2.56 Å) bonds per nm², for the two new faces together.", "The slab is bare and stoichiometric. A learned potential (PET-OMat) chose its cut and starting positions, from which r²SCAN relaxed it, with its middle held. A reconstruction may have been missed.", "The remaining notes are on the crystal's structure and ground state.", "The gap in r²SCAN is typically 20 to 30% too narrow, by our tests."], "structure": {"cell": {"a": 7.732, "b": 6.578, "c": 6.188}, "sites": [["Li", "2a", 0, 0.1467, 0], ["Li", "4b", 0.2435, 0.3162, 0.4904], ["P", "2a", 0, 0.8181, 0.4898], ["S", "2a", 0, 0.1117, 0.6001], ["S", "2a", 0, 0.8096, 0.1583], ["S", "4b", 0.2177, 0.6727, 0.5993]], "relaxed_in": "r²SCAN", "starting_structure": "a calculated one from the Materials Cloud three-dimensional crystals database, as copied in the data set Massive Atomic Diversity", "slab": {"atoms": 48, "thickness_A": 23.2, "surface_cell": {"a": 6.19, "b": 6.58, "gamma": 90.0}}}, "values": {"surface_energy_J_per_m2": 0.46, "ionisation_energy_eV": 5.5, "electron_affinity_eV": 2.34, "ionisation_energy_hse06_eV": 5.99, "electron_affinity_hse06_eV": 2.06, "gap_at_face_eV": 2.87, "filled_surface_states_above_valence_top_eV": 0.29, "tensile_surface_stress_averaged_over_directions_N_per_m": 0.3, "outer_atoms_move_out_from_slab_middle_A": {"Li": -0.19}}, "ground_state": {"method": "r²SCAN", "program": "dft", "energy_above_hull_meV_per_atom": 0, "magnetic_order": "none"}, "notes_on_the_results": {"notes": ["Another cut of this face gives 0.46 J/m²."]}, "run_times": {"this_property": ["The learned potential PET-OMat, first guess at the structure, which DFT may not use (16 atoms): 9 s on 4 vCPUs (AMD EPYC).", "The learned potential PET-OMat, screening and relaxations of candidate slabs, 3 runs (at most 128 atoms): from 52 s (1 face) to 7.4 min (13 faces) on 16 vCPUs (AMD EPYC), summing to 9.9 min.", "r²SCAN relaxation in a fixed cell, 8 runs (cell with vacuum): from 13 s (32 atoms, 9 k-points, 4 steps) to 25 s (48 atoms, 9 k-points, 4 steps) on 16 vCPUs (AMD EPYC), summing to 2.6 min.", "r²SCAN single point, 7 runs (cell with vacuum): from 13 s (48 atoms, 8 k-points) to 19 s (48 atoms, 16 k-points) on 16 vCPUs (AMD EPYC), summing to 1.8 min.", "r²SCAN single point, 8 runs: from 9 s (16 atoms, 48 k-points) to 28 s (48 atoms, 4 k-points, cell with vacuum) on 4 vCPUs (AMD EPYC), summing to 2.2 min.", "r²SCAN single point with band energies, 4 runs (cell with vacuum): from 24 s (64 atoms, 8 k-points, bands at 14 k-points) to 33 s (48 atoms, 16 k-points, bands at 16 k-points) on 16 vCPUs (AMD EPYC), summing to 2.0 min.", "r²SCAN single point with band energies, 2 runs (16 atoms, bands at 1 k-point): 10 s (36 k-points) and 11 s (3×3×3 k-mesh) on 4 vCPUs (AMD EPYC).", "HSE06 single point with band energies (16 atoms, 3×3×3 k-mesh, bands at 5 k-points): 11 s on 16 vCPUs (AMD EPYC).", "HSE06 single point, 4 runs (4 k-points, cell with vacuum): from 18 s (32 atoms) to 53 s (48 atoms) on 16 vCPUs (AMD EPYC), summing to 1.9 min.", "Together these used 5.1 vCPU-hours.", "These runs were for 4 cuts of its faces together."]}}